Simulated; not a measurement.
{"material": "amorphous SiO₂/largely crystalline HfO₂ with an oxide layer of Y, at 10.9×10¹⁴ cations/cm²", "family": "thinner and thicker dipole layers between amorphous silica and largely crystalline hafnia", "design": {"dopant": "Y", "codopant": null, "share": 50, "cations": 12}, "added_cations_1e14_per_cm2": {"Y": 10.88}, "method": "Learned potentials made this structure. NEP89 quenched the two films, and PET-MAD relaxed them, and then, with every mass set to 25 u, melted the middle of the stack at 5000 K, held it at 3200 K for 4.5 ps, cooled it to 1400 K in 9 ps and then to 100 K, and relaxed it. r²SCAN at 500 eV (PAW, Γ point, dipole correction) then relaxed it for up to 12 steps, towards 0.12 eV/Å. Atoms tagged 0 stayed where the potentials put them, and those tagged 2 moved as one body. The undoped stacks' and crystalline oxides' values were calculated beforehand in the DFT code, with the same PAW files. A threshold shift is the vacuum step of a blank, which is the same stack with a layer of HfO₂, less this stack's. The blank's layer has as many cations as this one. What HSE06 adds to the blank is taken from a blank with eight. No cell was tested for whether bonds still join the silica to the hafnia.", "check_against_measurements": "At this dose the method failed its check. With La, Al and Y, mean shifts from the blank were 0.37 V off, where predicting no shift gives 0.29, though the three came out in the measured order. From the stack with no layer, which wasn't the check's zero, they were 0.20 V off. The measured values were interpolated or scaled from other doses, and the other elements and quantities are unchecked at this one. Measured with Y alone, in other stacks: −0.14 V for 0.1 nm of its oxide, and −0.22 V for 0.7 nm (Zheng et al., IEEE Transactions on Electron Devices, 2022).", "limits": "There is no silicon channel, gate metal or fixed charge, and the layer was put at the interface by hand. The potentials have no explicit long-range electrostatics. PET-MAD's energies favour large dipoles more than r²SCAN's do, so it probably exaggerates differences between layers. The slab's free faces can set its gap. The melt's height is fixed by an assumed volume for each oxide, which the added thickness mostly repeats.", "note": "This is one small glass. Its step scatters from glass to glass by 0.6 to 1.2 V, depending on the layer, so only the mean of many is a prediction. A state's shares are as the DFT code divides it among the atoms, and another division would give other shares.", "zero_of_the_shifts": "The blank only adds HfO₂ to HfO₂, which should shift nothing, yet its vacuum step lies 0.41 ± 0.05 V from that of the stack with no layer, for an unknown cause. So the zero of these shifts is unsure by about that much, and those from the blank were mostly more negative than the measured ones.", "threshold_shift_of_all_cells_V": {"mean": -0.667, "standard_error": 0.079, "cells": 128, "mean_from_the_stack_with_no_layer": -0.257}, "r2SCAN": {"vacuum_step_hafnia_less_silica_eV": -0.678, "slab_gap_eV": 4.093, "highest_filled_state_shares": {"O": 0.94, "Si": 0.0, "Hf": 0.02, "Y": 0.03}, "lowest_empty_state_shares": {"O": 0.4, "Si": 0.0, "Hf": 0.6, "Y": 0.0}, "threshold_shift_V": -0.37, "largest_force_left_eV_per_angstrom": 0.058, "dopants": {"Y": {"effective_coordination_number": 5.41, "oxygen_bond_angstrom": 2.269, "share_of_its_oxygens_on_Si": 0.47, "share_of_its_oxygens_on_Hf": 0.42}}, "Si_O_Si_bridges": 39, "oxygens_on_one_Si": 17, "O_O_bonds": 0}, "structure_from_the_learned_potentials": {"cell_angstrom": [10.5, 10.5, 30.0], "elements": "O O Si O O Si O O O O Si Si O Si O O Si Si Si O Si O O O Si Si O O O O Si Si O O O O Si O O O O O Si O Si Si O Si O O O O Si O O O O O O O O Si O Si Si Si O O Si O O O O O Hf O O O O O O Hf Hf Hf Hf O Hf Hf O O O O O O O Hf O Hf O O O O O O Hf O Hf Hf O O Hf O Hf O O O O O Hf Hf Hf O O Hf O O O Hf O O O Hf Hf O O Hf O O O O Hf Hf O O O O O O Y Y O O Y Y O Y Y Y Y Y O O O Y O O O O O Y Y O O O", "tags": "100111001101111001110010100101000110100000010100001100010110011111110101211221212111122111112222212112211222112221221111111122221112212212112222111111111111111111111111111111", "positions_angstrom": [[0.519, 4.729, 11.516], [4.109, 6.675, 7.136], [1.584, 4.051, 7.66], [1.404, 6.921, 14.892], [9.142, 3.098, 12.134], [1.806, 4.005, 10.853], [2.352, 7.379, 5.383], [8.678, 5.124, 7.277], [5.006, 2.477, 12.149], [8.773, 3.539, 9.416], [1.629, 8.667, 6.104], [9.665, 4.672, 12.459], [4.274, 9.465, 9.853], [1.378, 8.864, 9.309], [4.671, 1.516, 9.836], [1.655, 8.47, 7.73], [7.398, 9.168, 8.193], [5.919, 6.157, 16.167], [10.352, 6.412, 14.861], [5.706, 4.986, 11.832], [3.836, 0.393, 5.962], [2.869, 3.189, 7.192], [9.518, 6.23, 16.252], [0.127, 3.354, 7.496], [4.541, 4.082, 12.41], [7.943, 5.652, 5.913], [7.91, 9.407, 5.093], [1.905, 8.041, 10.53], [6.96, 10.434, 7.273], [2.059, 0.224, 9.437], [5.672, 6.67, 7.556], [6.789, 10.482, 5.652], [5.194, 10.15, 5.411], [10.382, 9.407, 9.61], [6.926, 6.613, 17.439], [5.534, 3.272, 6.318], [8.998, 9.125, 10.48], [0.074, 8.82, 5.616], [6.182, 8.06, 8.252], [6.534, 6.389, 6.225], [7.602, 4.289, 5.04], [2.514, 9.981, 5.71], [3.943, 3.288, 5.962], [7.821, 9.833, 9.578], [9.007, 8.393, 5.819], [4.96, 9.096, 11.346], [3.984, 0.674, 7.567], [2.973, 6.073, 6.13], [8.116, 2.613, 6.943], [3.692, 1.853, 5.208], [1.788, 2.35, 11.143], [1.772, 4.251, 9.266], [9.042, 3.619, 7.791], [3.614, 4.779, 5.308], [7.008, 1.477, 5.007], [6.575, 4.705, 15.813], [8.846, 6.849, 5.266], [3.166, 4.443, 11.561], [4.45, 6.126, 16.826], [8.65, 8.45, 7.417], [5.913, 5.393, 8.524], [3.806, 0.348, 9.14], [8.978, 9.692, 12.002], [1.052, 0.948, 10.705], [5.727, 1.496, 11.1], [8.793, 2.463, 10.661], [10.171, 5.013, 13.972], [7.271, 1.905, 10.764], [7.038, 2.917, 5.777], [8.43, 5.616, 12.114], [1.665, 5.462, 6.882], [3.95, 8.9, 12.608], [0.47, 5.987, 24.986], [8.981, 2.58, 17.581], [2.972, 4.216, 20.841], [8.11, 7.728, 22.977], [5.39, 0.733, 23.173], [4.242, 4.127, 19.289], [8.155, 2.476, 24.932], [3.684, 9.514, 21.312], [0.465, 2.487, 24.991], [5.513, 2.505, 19.378], [2.902, 7.627, 20.876], [0.215, 6.161, 19.667], [5.152, 9.548, 18.579], [0.463, 9.49, 24.993], [6.862, 4.228, 24.559], [7.92, 7.64, 20.832], [9.204, 0.566, 19.06], [1.156, 1.757, 17.632], [4.031, 9.172, 16.907], [6.578, 9.712, 17.064], [8.11, 4.226, 22.974], [8.155, 9.473, 24.938], [5.389, 4.233, 23.169], [1.612, 7.738, 24.564], [0.14, 0.735, 23.175], [2.842, 0.857, 20.786], [2.86, 7.744, 22.977], [4.085, 2.451, 21.34], [5.938, 2.17, 17.422], [8.11, 0.725, 22.979], [5.389, 7.736, 23.171], [9.352, 2.406, 21.17], [7.721, 1.037, 17.231], [0.138, 7.738, 23.177], [4.274, 2.483, 23.458], [6.861, 7.728, 24.562], [4.105, 0.767, 19.22], [6.918, 4.163, 19.022], [1.61, 0.738, 24.567], [8.159, 5.972, 24.932], [9.526, 2.482, 23.461], [6.679, 0.612, 19.326], [5.713, 2.481, 24.986], [2.906, 9.489, 24.937], [6.815, 2.56, 20.987], [1.043, 0.378, 20.123], [8.064, 4.259, 20.766], [10.443, 9.374, 19.344], [0.056, 2.257, 19.089], [7.303, 9.447, 14.268], [8.968, 9.5, 21.244], [8.047, 0.871, 20.819], [2.861, 4.236, 22.973], [2.911, 5.988, 24.927], [2.908, 2.491, 24.935], [9.528, 5.982, 23.46], [1.031, 8.089, 20.395], [4.281, 1.067, 14.76], [4.158, 6.03, 21.301], [9.524, 9.485, 23.464], [6.859, 0.728, 24.564], [1.419, 6.055, 18.182], [5.717, 5.981, 24.983], [4.278, 5.984, 23.455], [6.358, 8.338, 19.793], [0.14, 4.232, 23.175], [6.879, 5.917, 20.875], [0.89, 8.977, 17.668], [1.615, 4.235, 24.562], [4.273, 9.485, 23.462], [5.712, 9.481, 24.99], [2.86, 0.742, 22.98], [0.434, 1.304, 14.405], [9.657, 4.398, 19.315], [9.526, 7.669, 14.176], [1.68, 5.755, 20.95], [0.93, 0.174, 16.253], [1.837, 8.427, 12.896], [4.192, 3.982, 13.967], [7.429, 1.695, 15.274], [8.097, 8.256, 16.136], [5.019, 9.564, 15.001], [9.175, 10.293, 16.188], [5.501, 2.792, 15.315], [8.827, 0.578, 14.041], [5.427, 6.079, 19.194], [2.554, 7.385, 16.997], [7.798, 7.84, 12.821], [2.238, 9.741, 14.552], [10.018, 1.402, 10.334], [8.596, 7.581, 10.568], [2.428, 1.237, 13.573], [1.677, 2.823, 20.294], [5.991, 7.869, 11.308], [6.215, 7.294, 15.034], [9.329, 6.006, 21.365], [9.203, 7.637, 19.219], [6.879, 5.978, 10.388], [8.314, 4.626, 17.288], [5.762, 10.5, 11.709], [3.84, 7.806, 19.105], [1.352, 10.49, 11.95]]}, "structure_after_r2SCAN": {"cell_angstrom": [10.5, 10.5, 30.0], "elements": "O O Si O O Si O O O O Si Si O Si O O Si Si Si O Si O O O Si Si O O O O Si Si O O O O Si O O O O O Si O Si Si O Si O O O O Si O O O O O O O O Si O Si Si Si O O Si O O O O O Hf O O O O O O Hf Hf Hf Hf O Hf Hf O O O O O O O Hf O Hf O O O O O O Hf O Hf Hf O O Hf O Hf O O O O O Hf Hf Hf O O Hf O O O Hf O O O Hf Hf O O Hf O O O O Hf Hf O O O O O O Y Y O O Y Y O Y Y Y Y Y O O O Y O O O O O Y Y O O O", "tags": "100111001101111001110010100101000110100000010100001100010110011111110101211221212111122111112222212112211222112221221111111122221112212212112222111111111111111111111111111111", "positions_angstrom": [[0.559, 4.637, 11.505], [4.109, 6.675, 7.136], [1.584, 4.051, 7.66], [1.566, 6.816, 14.568], [9.155, 2.999, 12.085], [1.842, 3.968, 10.801], [2.352, 7.379, 5.383], [8.678, 5.124, 7.277], [5.216, 2.627, 12.085], [8.774, 3.57, 9.404], [1.629, 8.667, 6.104], [9.687, 4.573, 12.408], [4.328, 9.48, 9.815], [1.411, 8.872, 9.284], [4.636, 1.547, 9.853], [1.655, 8.47, 7.73], [7.398, 9.168, 8.193], [6.111, 6.135, 15.716], [10.508, 6.358, 14.679], [5.692, 5.182, 11.815], [3.836, 0.393, 5.962], [2.869, 3.189, 7.192], [9.763, 6.262, 16.118], [0.127, 3.354, 7.496], [4.575, 4.184, 12.322], [7.943, 5.652, 5.913], [7.91, 9.407, 5.093], [1.934, 8.018, 10.478], [6.96, 10.434, 7.273], [2.09, 0.198, 9.363], [5.672, 6.67, 7.556], [6.789, 10.482, 5.652], [5.194, 10.15, 5.411], [10.419, 9.43, 9.523], [7.096, 6.56, 17.01], [5.534, 3.272, 6.318], [9.06, 9.082, 10.394], [0.074, 8.82, 5.616], [6.182, 8.06, 8.252], [6.534, 6.389, 6.225], [7.602, 4.289, 5.04], [2.514, 9.981, 5.71], [3.943, 3.288, 5.962], [7.85, 9.822, 9.565], [9.007, 8.393, 5.819], [5.037, 9.115, 11.291], [3.984, 0.674, 7.567], [2.973, 6.073, 6.13], [8.116, 2.613, 6.943], [3.692, 1.853, 5.208], [1.846, 2.311, 11.032], [1.756, 4.283, 9.24], [9.042, 3.619, 7.791], [3.614, 4.779, 5.308], [7.008, 1.477, 5.007], [6.737, 4.675, 15.346], [8.846, 6.849, 5.266], [3.23, 4.426, 11.41], [4.636, 6.171, 16.346], [8.65, 8.45, 7.417], [5.913, 5.393, 8.524], [3.826, 0.355, 9.129], [9.094, 9.656, 11.891], [1.064, 0.93, 10.599], [5.768, 1.537, 11.051], [8.815, 2.435, 10.584], [10.17, 4.904, 13.928], [7.313, 1.847, 10.632], [7.038, 2.917, 5.777], [8.488, 5.526, 12.006], [1.665, 5.462, 6.882], [4.033, 8.872, 12.533], [0.618, 6.008, 24.482], [9.137, 2.558, 17.14], [3.096, 4.254, 20.347], [8.258, 7.749, 22.473], [5.538, 0.754, 22.668], [4.385, 4.154, 18.813], [8.303, 2.498, 24.428], [3.84, 9.532, 20.793], [0.613, 2.508, 24.487], [5.633, 2.528, 18.977], [3.021, 7.637, 20.387], [0.368, 6.197, 19.114], [5.264, 9.565, 18.206], [0.611, 9.511, 24.489], [7.011, 4.249, 24.055], [8.072, 7.644, 20.348], [9.322, 0.587, 18.62], [1.37, 1.854, 17.272], [4.224, 9.202, 16.505], [6.746, 9.694, 16.732], [8.259, 4.247, 22.47], [8.303, 9.494, 24.434], [5.538, 4.254, 22.665], [1.76, 7.759, 24.06], [0.288, 0.756, 22.671], [2.966, 0.897, 20.306], [3.008, 7.765, 22.473], [4.25, 2.48, 20.837], [6.069, 2.175, 17.026], [8.258, 0.746, 22.475], [5.538, 7.757, 22.667], [9.503, 2.432, 20.693], [7.838, 1.037, 16.859], [0.286, 7.759, 22.673], [4.423, 2.505, 22.954], [7.009, 7.75, 24.058], [4.215, 0.81, 18.747], [7.074, 4.16, 18.56], [1.758, 0.759, 24.063], [8.308, 5.993, 24.428], [9.674, 2.503, 22.957], [6.774, 0.616, 18.941], [5.862, 2.502, 24.482], [3.054, 9.51, 24.433], [6.978, 2.593, 20.542], [1.16, 0.402, 19.685], [8.226, 4.286, 20.278], [10.563, 9.396, 18.932], [0.193, 2.298, 18.673], [7.497, 9.449, 14.056], [9.121, 9.509, 20.763], [8.184, 0.894, 20.363], [3.009, 4.257, 22.469], [3.059, 6.009, 24.423], [3.056, 2.512, 24.431], [9.676, 6.003, 22.956], [1.142, 8.092, 19.944], [4.378, 1.038, 14.431], [4.29, 6.052, 20.801], [9.672, 9.506, 22.96], [7.007, 0.749, 24.06], [1.713, 6.066, 17.767], [5.865, 6.003, 24.479], [4.426, 6.006, 22.951], [6.503, 8.333, 19.345], [0.288, 4.254, 22.671], [7.027, 5.926, 20.397], [1.027, 8.978, 17.273], [1.763, 4.256, 24.058], [4.421, 9.506, 22.958], [5.861, 9.502, 24.486], [3.009, 0.763, 22.476], [0.537, 1.416, 14.148], [9.831, 4.411, 18.825], [9.701, 7.602, 13.968], [1.79, 5.766, 20.458], [1.014, 0.242, 15.96], [1.88, 8.373, 12.783], [4.138, 4.035, 13.844], [7.502, 1.66, 14.901], [8.32, 8.251, 15.947], [5.31, 9.617, 14.679], [9.31, 10.312, 15.876], [5.577, 2.772, 14.969], [8.98, 0.594, 13.74], [5.571, 6.084, 18.727], [2.755, 7.444, 16.556], [7.883, 7.768, 12.735], [2.2, 9.747, 14.355], [10.054, 1.422, 10.2], [8.687, 7.533, 10.434], [2.5, 1.225, 13.351], [1.824, 2.824, 19.88], [6.122, 7.952, 11.204], [6.482, 7.264, 14.609], [9.484, 6.036, 20.847], [9.315, 7.683, 18.692], [6.939, 5.993, 10.323], [8.453, 4.564, 16.821], [5.758, 10.558, 11.699], [3.991, 7.818, 18.64], [1.363, 10.461, 11.817]]}, "run_times": ["melt and quench of 2 cells with the learned potential PET-MAD, 64 runs (174 atoms): 2,222 to 5,512 s each on 4 vCPUs (AMD EPYC, Intel Xeon).", "r²SCAN relaxation, 128 runs (174 atoms): 111 to 937 s each on 16 vCPUs (AMD EPYC, Intel Xeon).", "HSE06 single point, 4 runs (174 atoms): 446 to 554 s each on 16 vCPUs (AMD EPYC)."]}